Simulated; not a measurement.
{"formula": "Mg3Co2Al7", "space_group": "C2/c", "property": "orbital make-up of the electronic states", "method": {"name": "r²SCAN, with Löwdin's projections of the states", "program": "our DFT code", "known_error": "In our tests on 61 crystals, our DFT code and VASP agreed within 0.05 eV on a centre and 1 point on a share nine times in ten, but another choice of orbitals often changes a share by 10 to 60% of itself, and typically moves a centre by 0.1 eV, or by 0.3 for an early metal's d and 0.7 for a metal's p."}, "notes": ["Our DFT code projects the states on free atoms' orbitals, made orthogonal by Löwdin's method, and our own script averages over energy, so counts and shares are approximate.", "A shell's centre is the mean energy of the middle 80% of its filled states, over all its element's atoms, and its marks are the means around their 10% and 90% points. Its count includes its share of the bonds, so a formally empty shell has one too.", "Energies are from the Fermi level, and states are counted down to −12 eV, or −17 for Al 3p. A shell may have gaps between its marks, so its centre is a mean and needn't be a level. Weight in a distant band can pull a mark far out, and the centre too.", "Densities of states are of both spins, and are converged to about 5%, except beside narrow peaks and in dips. Those at the Fermi level are averaged over about 0.1 eV, so beside a steep edge they take in its tail.", "The rest of the states lies in shells that aren't named, such as most elements' outer s, or in no orbital, as between the atoms. Most metals' empty p shells aren't projected on, so their neighbours' counts and shares take in part of that weight.", "The remaining notes are on the crystal's structure and ground state.", "r²SCAN puts the magnetic metals Cr, Fe and Co too low in energy beside many of their compounds, so one that has been made can seem unstable, most of all where that element is among its competing phases."], "values": {"filled_shells": {"Co 3d": {"electrons_per_atom": 8.2, "centre_eV": -1.86, "lower_mark_eV": -3.3, "upper_mark_eV": -0.9}, "Al 3p": {"electrons_per_atom": 2.5, "centre_eV": -3.53, "lower_mark_eV": -7.4, "upper_mark_eV": -0.9}}, "states_at_the_fermi_level_per_eV_per_atom": 0.36, "mean_states_per_eV_per_atom_in_ranges_from_the_fermi_level": {"−1.5 to 0 eV": 0.57, "−0.3 to 0 eV": 0.39, "0 to 0.3 eV": 0.35, "0 to 1.5 eV": 0.33}, "shares_at_the_fermi_level_percent": {"Al 3p": 46, "Co 3d": 33, "the rest": 20}, "states_at_the_fermi_level_per_eV_per_atom_of_its_element": {"Co 3d": 0.71, "Al 3p": 0.28}}, "structure": {"cell": {"a": 9.061, "b": 9.386, "c": 9.468, "beta": 94.38}, "sites": [["Mg", "4e", 0, 0.1579, 0.25], ["Mg", "8f", 0.2132, 0.4425, 0.3054], ["Co", "8f", 0.2432, 0.2762, 0.8523], ["Al", "4e", 0, 0.7477, 0.25], ["Al", "8f", 0.08, 0.3769, 0.0161], ["Al", "8f", 0.1173, 0.0821, 0.97], ["Al", "8f", 0.216, 0.3413, 0.5992]], "relaxed_in": "r²SCAN", "starting_structure": "a guess, made by putting other elements into another crystal's structure, and relaxing or resizing it with learned potentials"}, "ground_state": {"method": "r²SCAN", "program": "our DFT code", "energy_above_hull_meV_per_atom": 66, "magnetic_order": "none"}, "notes_on_the_results": {"notes": ["Within 1.5 eV of the Fermi level the density of states, per eV and atom and averaged over about 0.1 eV, is highest (1.31) at −1.35 eV. It stays above half of that from −2.53 to −1.07 eV, which reaches beyond those 1.5 eV. Within 1.5 eV of the Fermi level it is lowest (0.21) at −0.70 eV."]}, "run_times": {"this_property": ["Our DFT code, r²SCAN single point with density of states (24 atoms, 144 k-points, 700-point k-mesh for the density of states): 58 s on 16 vCPUs (AMD EPYC)."]}}